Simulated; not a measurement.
{"formula": "Ba2Mn2PO3F7", "space_group": "P2_1/c", "property": "relaxed structure and formation energy", "method": {"name": "r²SCAN+U (U = 1.7 eV on Mn)", "program": "dft", "known_error": "On oxides and halides with a U in our tests, it missed measured formation enthalpies by 0.03 eV per atom and volumes by 1% on average. Its competing phases and elements may have used any of our builds. Put on one zero, their energies agreed within 0.13 meV per atom in nine of ten, but about one magnetic run in fifty ended in another state."}, "notes": ["A learned potential took the relaxation's first steps, and DFT finished it. No distortion of lower symmetry was looked for, except any that an order of spins or orbitals brings, so the crystal may be unstable against one.", "The hull is built from a list of measured and predicted phases of these elements, in the same method. Most of those were relaxed by a learned potential and then loosely by DFT, which in a few left the potential's cell as it was.", "The energies of the metals with a U, and of O₂, F₂ and Cl₂, each have a shift that is fitted to measured formation enthalpies.", "In our tests on fluorides of Cr and Co, the method favoured the metal's higher valence by about 0.2 eV per metal atom, which bears on the energy above the hull.", "A label such as Ba1 counts that element's sites, in the structure's order.", "The formation energy is relative to bcc Ba, Mn's fitted energy, black P (measured enthalpies usually start from red P or else from white P, which lies higher), O₂'s fitted energy and F₂'s fitted energy.", "Our list of phases has no other structure of this formula, so none was compared.", "In our tests on five chlorides and bromides, the gap in r²SCAN with a U was up to 1.5 eV too narrow. We have tested no fluoride, whose gap may be several eV too narrow.", "r²SCAN+U can choose the wrong magnetic order, or give one to a crystal that really has none."], "values": {"formation_energy_eV_per_atom": -3.315, "energy_above_hull_meV_per_atom": 0, "band_gap_eV": 4.28, "gap_is_direct": true, "least_direct_gap_eV": 4.28, "density_g_per_cm3": 4.43, "volume_Å3_per_atom": 14.89, "magnetic_order": "antiferromagnetic", "kind_of_order_is_decided_in_this_method": true, "net_moment_μB_per_formula_unit": 0.0, "dimensions_of_bonding": 3, "is_polar": false, "nearest_neighbours_Å": {"P–O": 1.5, "P–F": 1.6, "Mn–F": 2.06, "Ba–F": 2.59}, "neighbours": {"Ba1": "8 F at 2.59 to 3.06 Å and 1 O at 2.84 Å", "Ba2": "7 F at 2.62 to 3.05 Å and 1 O at 2.85 Å [2 more F at 3.46 to 3.52 Å]", "Mn1 and Mn2": "4 F at 2.06 to 2.22 Å and 2 O at 2.15 to 2.22 Å [MnF₄O₂ octahedron, angles 74 to 107°]", "P": "3 O (2 at 1.50 and 1 at 1.53 Å) and 1 F at 1.60 Å", "O1 and O3": "1 P at 1.50 Å, 1 Mn at 2.15 Å (P–O–Mn 128°) and 1 Ba at 2.84 to 2.85 Å", "O2": "1 P at 1.53 Å and 2 Mn at 2.20 and 2.22 Å", "F1 and F7": "1 Mn at 2.08 to 2.10 Å and 3 Ba at 2.65 to 3.05 Å", "F2 and F6": "2 Mn at 2.12 to 2.22 Å (103 to 106° apart) and 2 Ba at 2.63 to 2.70 Å", "F3 and F5": "1 Mn at 2.06 Å and 2 Ba at 2.59 to 2.68 Å", "F4": "1 P at 1.60 Å and 1 Ba at 3.06 Å"}, "shortest_distances_of_other_pairs_Å": {"Mn–Mn": 3.41, "Ba–Mn": 3.59}, "lowest_mixture_of_other_formulas": [{"formula": "BaMnF4", "space_group": "Cmc2_1", "share_of_atoms": 0.4, "formation_energy_eV_per_atom": -3.58, "structure_is_from": "the Materials Project"}, {"formula": "BaPO3F", "space_group": "P2_1/c", "share_of_atoms": 0.4, "formation_energy_eV_per_atom": -3.197, "structure_is_from": "the Materials Project"}, {"formula": "MnF2", "space_group": "P4_2/mnm", "share_of_atoms": 0.2, "formation_energy_eV_per_atom": -2.953, "structure_is_from": "the Materials Project"}], "energy_above_that_mixture_meV_per_atom": -14}, "structure": {"cell": {"a": 12.29, "b": 7.579, "c": 9.83, "beta": 102.67}, "sites": [["Ba", "4e", 0.0872, 0.1132, 0.3443], ["Ba", "4e", 0.4107, 0.142, 0.1451], ["Mn", "4e", 0.1137, 0.635, 0.5214], ["Mn", "4e", 0.386, 0.6214, 0.0224], ["P", "4e", 0.2505, 0.6153, 0.2767], ["O", "4e", 0.1447, 0.6527, 0.1704], ["O", "4e", 0.2521, 0.6953, 0.4204], ["O", "4e", 0.3573, 0.6463, 0.2299], ["F", "4e", -0.0003, 0.1902, 0.596], ["F", "4e", 0.0273, 0.0602, 0.8822], ["F", "4e", 0.21, 0.038, 0.1592], ["F", "4e", 0.2476, 0.0917, 0.8057], ["F", "4e", 0.2897, 0.1041, 0.4928], ["F", "4e", 0.4773, 0.554, 0.8697], ["F", "4e", 0.5018, 0.1688, 0.9208]], "relaxed_in": "r²SCAN+U (U = 1.7 eV on Mn)", "before_relaxation": {"source": "a calculated one from the Open Quantum Materials Database", "space_group": "P2_1/c", "cell": {"a": 12.169, "b": 7.468, "c": 9.692, "beta": 102.75}, "sites": [["Ba", "4e", 0.0884, 0.1129, 0.348], ["Ba", "4e", 0.4083, 0.1419, 0.1447], ["Mn", "4e", 0.1127, 0.6352, 0.5217], ["Mn", "4e", 0.3874, 0.6247, 0.0228], ["P", "4e", 0.2512, 0.6123, 0.2776], ["O", "4e", 0.1431, 0.6486, 0.1703], ["O", "4e", 0.253, 0.6911, 0.4249], ["O", "4e", 0.3591, 0.6501, 0.2313], ["F", "4e", 0.0048, 0.1896, 0.5967], ["F", "4e", 0.0275, 0.0599, 0.8796], ["F", "4e", 0.2092, 0.042, 0.1603], ["F", "4e", 0.2505, 0.1004, 0.8056], ["F", "4e", 0.2897, 0.1032, 0.4938], ["F", "4e", 0.4768, 0.5549, 0.8684], ["F", "4e", 0.4963, 0.1668, 0.9157]]}}, "notes_on_the_results": {"notes": ["Through its 1 O and 8 F, Ba1 shares a face with 1 Mn, edges with 3 Ba and 2 Mn, and corners with 4 Ba, 3 Mn and 2 P. Through its 1 O and 7 F, Ba2 shares a face with 1 Mn, edges with 3 Ba and 2 Mn, and corners with 4 Ba, 3 Mn and 1 P. Through its 2 O and 4 F, each Mn shares a face with 1 Ba, edges with 2 Ba and 1 Mn, and corners with 3 Ba, 1 Mn (Mn–O–Mn 120°) and 2 P. Through its 3 O and 1 F, P shares corners with 3 Ba and 4 Mn.", "Occupations of the d shells' natural orbitals, out of 1 for each spin, with U = 1.7 eV on Mn: Mn1, majority 1.00 × 3, 0.99 × 2 and minority 0.08, 0.07, 0.03 × 2, 0.02; Mn2, majority 1.00 × 3, 0.99 × 2 and minority 0.08, 0.07, 0.03 × 2, 0.02.", "The band gap is direct, at Γ. The valence bands are as high at the zone-boundary point k = (0.5, 0, 0), to within 0.01 eV. Here k is in the reciprocal axes of the conventional cell."]}, "run_times": {"relaxation_and_ground_state": ["The learned potential PET-OMat, first guess at the structure, which DFT may not use (60 atoms): 15 s on 4 vCPUs (AMD EPYC).", "r²SCAN+U single point, 58 runs (spin-polarised): from 13 s (60 atoms, 12 k-points, light settings) to 1.9 min (60 atoms, 48 k-points) on 16 vCPUs, summing to 33 min.", "r²SCAN+U relaxation (60 atoms, 12 k-points, spin-polarised, 6 steps): 49 s on 16 vCPUs (AMD EPYC).", "r²SCAN+U single point with band energies, 2 runs (60 atoms, 48 k-points, spin-polarised): 1.8 min (bands at 16 k-points) and 3.9 min (bands at 50 k-points) on 16 vCPUs (AMD EPYC).", "Together these used 11 vCPU-hours."]}}